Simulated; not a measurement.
{"formula": "ZnNi4O5", "space_group": "Immm", "property": "surface energy and band edges", "of": {"face": "(0 1 1)", "termination": "half a plane of Zn, with O at 0.41 Å beneath it as cut"}, "method": {"name": "r²SCAN+U (U = 2.4 eV on Ni) on a slab, with HSE06 for the band edges that are marked so", "program": "dft", "known_error": "Magnets with a gap are untested, and on ten faces of other crystals ionisation energies were on average 0.8 eV too low in r²SCAN and 0.4 eV off in HSE06, and up to 1.7 and 1.1 too low. No slab in those tests had a U."}, "notes": ["The slab was started in the crystal's magnetic order, and no other was tried at the face.", "The band edges are the crystal's own, and leave out the face's states in the gap.", "The moments are sizes, for each element's outermost atoms, however deep those lie. Each is within a sphere whose radius is about 0.4 of its atom's shortest bond, so a change in that bond at the face changes the value by that alone.", "The cut leaves half of one plane on each side, and a face that ends in a whole plane can have very different values.", "With a U, the d or f electrons at a face may have several states, and no other was sought.", "The slab is bare and stoichiometric. A learned potential (PET-OMat) chose its cut and starting positions, from which r²SCAN+U relaxed it, with its middle held. A reconstruction may have been missed.", "The remaining notes are on the crystal's structure and ground state.", "In our tests on oxides of divalent Mn or Ni, the gap in r²SCAN with a U was mostly too narrow, by up to 1.8 eV.", "r²SCAN+U can choose the wrong magnetic order, or give one to a crystal that really has none."], "values": {"surface_energy_J_per_m2": 1.56, "ionisation_energy_eV": 4.99, "electron_affinity_eV": 2.17, "ionisation_energy_hse06_eV": 5.47, "electron_affinity_hse06_eV": 1.62, "gap_at_face_eV": 1.62, "filled_surface_states_above_valence_top_eV": 0.34, "empty_surface_states_below_conduction_bottom_eV": 0.85, "tensile_surface_stress_averaged_over_directions_N_per_m": 1.1, "outer_atoms_move_out_from_slab_middle_A": {"Zn": -0.17}, "moment_within_spheres_of_topmost_atoms_μB": {"Ni": 1.64}, "their_moment_within_spheres_in_the_crystal_μB": {"Ni": 1.67}}, "structure": {"cell": {"a": 2.974, "b": 4.195, "c": 14.848}, "sites": [["Zn", "2a", 0, 0, 0], ["Ni", "4i", 0, 0, 0.2008], ["Ni", "4i", 0, 0, 0.3994], ["O", "2d", 0.5, 0, 0.5], ["O", "4j", 0.5, 0, 0.102], ["O", "4j", 0.5, 0, 0.3003]], "relaxed_in": "r²SCAN+U (U = 2.4 eV on Ni)", "starting_structure": "a calculated one from the Materials Project", "slab": {"atoms": 120, "thickness_A": 24.2, "surface_cell": {"a": 5.95, "b": 7.86, "gamma": 100.9}}}, "ground_state": {"method": "r²SCAN+U", "program": "dft", "energy_above_hull_meV_per_atom": 24, "magnetic_order": "antiferromagnetic"}, "notes_on_the_results": {"notes": ["The cut breaks 17.4 Ni–O (2.10 Å) and 13.1 Zn–O (2.10 to 2.12 Å) bonds per nm², for the two new faces together."]}, "run_times": {"this_property": ["The learned potential PET-OMat, first guess at the structure, which DFT may not use (20 atoms): 10 s on 4 vCPUs (AMD EPYC).", "The learned potential PET-OMat, screening and relaxations of candidate slabs, 5 runs: from 11 s (at most 96 atoms) to 2.9 min (at most 96 atoms, 7 faces) on 16 vCPUs (AMD EPYC), summing to 7.1 min.", "r²SCAN+U relaxation in a fixed cell, 6 runs (spin-polarised, cell with vacuum): from 71 s (100 atoms, 4 k-points, 4 steps) to 8.0 min (160 atoms, 6 k-points, 4 steps) on 16 vCPUs, summing to 18 min.", "r²SCAN+U single point, 11 runs (spin-polarised): from 31 s (20 atoms, 84 k-points) to 4.8 min (120 atoms, 12 k-points, cell with vacuum) on 16 vCPUs (Intel Xeon), summing to 24 min.", "r²SCAN+U single point (20 atoms, 72 k-points, spin-polarised): 51 s on 4 vCPUs (Intel Xeon).", "r²SCAN+U single point with band energies, 3 runs (spin-polarised, cell with vacuum): from 4.7 min (160 atoms, 7 k-points, bands at 19 k-points) to 22 min (160 atoms, 6 k-points, bands at 17 k-points) on 16 vCPUs, summing to 38 min.", "r²SCAN+U single point with band energies (20 atoms, 60 k-points, bands at 1 k-point, spin-polarised): 51 s on 4 vCPUs (Intel Xeon).", "HSE06 single point with band energies (20 atoms, 60 k-points, bands at 2 k-points, spin-polarised): 2.1 min on 16 vCPUs (Intel Xeon).", "HSE06 single point, 3 runs (spin-polarised, cell with vacuum): from 9.5 min (100 atoms, 5 k-points) to 23 min (80 atoms, 6 k-points) on 16 vCPUs, summing to 53 min.", "Together these used 38 vCPU-hours.", "These runs were for 3 cuts of its faces together."]}}